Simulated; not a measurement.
{"formula": "Na3HgAs", "space_group": "P2_1/m", "property": "effective masses", "method": {"name": "r²SCAN+rVV10 without spin–orbit coupling or phonons, as the bare bands' conductivity masses, averaged over each edge's carriers at 300 K", "program": "The DFT code and BoltzTraP2 26.3.1", "known_error": "In our tests against HSE06 with spin–orbit coupling, r²SCAN's mean masses were 8% off for the electrons of 12 semiconductors and 13% off for the holes of nine, which were mostly too light."}, "notes": ["A carrier's mass is the harmonic mean over directions.", "The distance to the next band is the least at one k-point, among the states within 0.1 eV of the edge.", "Spin–orbit coupling on its heavy atoms can change the masses markedly.", "Coordinates of k are in the reciprocal axes of the conventional cell."], "caution": "The crystal's structure or ground state is in some doubt; see the notes after the results.", "structure": {"cell": {"a": 5.966, "b": 5.175, "c": 8.515, "beta": 92.99}, "sites": [["Na", "2e", 0.037, 0.25, 0.2788], ["Na", "2e", 0.3421, 0.25, 0.9154], ["Na", "2e", 0.5583, 0.25, 0.5954], ["Hg", "2e", 0.8438, 0.25, 0.9283], ["As", "2e", 0.5396, 0.25, 0.2482]], "relaxed_in": "r²SCAN+rVV10", "starting_structure": "a calculated one from the Alexandria database"}, "values": {"electron_mass_mₑ": 0.18, "electron_masses_by_direction_mₑ": {"along b": 0.13, "normal to the bc plane": 0.17, "along c": 0.3}, "electron_density_of_states_mass_mₑ": 0.28, "effective_density_of_conduction_states_at_300_K_per_cm3": 3.7e+18, "conduction_bottom_at": "near k = (0, 0.25, 0.5)", "distance_to_the_next_conduction_band_eV": 1.56, "hole_mass_mₑ": 0.62, "hole_masses_by_direction_mₑ": {"along b": 0.35, "at 4° from a": 0.72, "at 4° from the normal to the ab plane": 1.6}, "hole_density_of_states_mass_mₑ": 1.2, "effective_density_of_valence_states_at_300_K_per_cm3": 3.4e+19, "valence_top_at": "near k = (0.46, 0, 0.28)", "distance_to_the_next_valence_band_eV": 0.16}, "ground_state": {"method": "r²SCAN+rVV10", "program": "dft", "energy_above_hull_meV_per_atom": 72, "magnetic_order": "none"}, "notes_on_the_results": {"notes": ["The remaining notes are on the crystal's structure and ground state.", "In r²SCAN+rVV10, a gap as narrow as this crystal's is often half the real one, or less."]}, "run_times": {"this_property": ["r²SCAN+rVV10 single point with band energies, 6 runs (10 atoms, 90 k-points): from 8 s (bands at 93 k-points) to 18 s (bands at 320 k-points) on 16 vCPUs (Intel Xeon), summing to 80 s.", "r²SCAN+rVV10 single point with band energies (10 atoms, 90 k-points, bands at 2 k-points): 14 s on 4 vCPUs (Intel Xeon).", "BoltzTraP2, band interpolation and Boltzmann transport (10 atoms, 4 bands, 645 irreducible k-points): 25 s on 4 vCPUs (Intel Xeon).", "Together these used 24 vCPU-minutes."]}}